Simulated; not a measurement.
{"formula": "Sr2YMn2AlO7", "space_group": "Ima2", "property": "band gap", "method": {"name": "HSE06, without phonons or spin–orbit coupling", "program": "dft", "known_error": "In our tests on eight chalcogenides of divalent manganese, HSE06 missed the measured gap by 0.3 eV on average, and was about 1 eV too narrow in the one oxide."}, "notes": ["Whether the gap is direct is judged in the zone of the magnetic cell, which is twice as large as the crystal's primitive cell and folds its bands.", "Excitations within a partly filled d shell can absorb light far below this gap.", "The remaining notes are on the crystal's structure and ground state.", "r²SCAN+U can choose the wrong magnetic order, or give one to a crystal that really has none."], "structure": {"cell": {"a": 21.863, "b": 5.818, "c": 5.625}, "sites": [["Sr", "8c", 0.1553, 0.0245, 0], ["Y", "4a", 0, 0, -0.0101], ["Mn", "8c", 0.0827, 0.502, 0.002], ["Al", "4b", 0.25, 0.5773, 0.9764], ["O", "4b", 0.25, 0.6821, 0.6758], ["O", "8c", 0.0634, 0.2081, 0.2146], ["O", "8c", 0.0729, 0.7006, 0.3021], ["O", "8c", 0.1805, 0.064, 0.5177]], "relaxed_in": "r²SCAN+U (U = 1.7 eV on Mn)", "starting_structure": "a calculated one from the Materials Project"}, "values": {"band_gap_eV": 2.54, "gap_type": "indirect", "least_direct_gap_eV": 2.63, "sizes_of_the_largest_moments_within_atomic_spheres_μB": {"Mn": 4.02}}, "ground_state": {"method": "r²SCAN+U", "program": "dft", "energy_above_hull_meV_per_atom": 49, "band_gap_eV": 1.7, "magnetic_order": "antiferromagnetic"}, "run_times": {"this_property": ["HSE06 single point with band energies (52 atoms, 12 k-points, bands at 8 k-points, spin-polarised): 2.4 min on 32 vCPUs (AMD EPYC)."]}}